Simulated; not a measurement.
{"formula": "FeOSe", "space_group": "P2_1/c", "property": "magnetic ground state among collinear orders", "method": {"name": "r²SCAN", "program": "dft", "known_error": "On insulators without a U in our tests, it told rightly whether a magnet has a net moment or is an antiferromagnet in 124 of 135, missed measured ordered moments by 0.4 μB on average, and gave an order to 9 of 22 that really have none. Its competing phases and elements may have used one too. Put on one zero, their energies agreed within 0.13 meV per atom in nine of ten, but about one magnetic run in fifty ended in another state."}, "notes": ["The moments are spins alone, and a site's is that within a sphere whose radius is about 0.4 of its atom's shortest bond."], "caution": "Some of these results are doubtful; see the notes after them.", "structure": {"cell": {"a": 5.741, "b": 5.471, "c": 5.617, "beta": 104.6}, "sites": [["Fe", "4e", 0.206, 0.0194, 0.2331], ["O", "4e", 0.1501, 0.1094, 0.8492], ["Se", "4e", 0.3221, 0.5995, 0.1756]], "relaxed_in": "r²SCAN", "starting_structure": "a calculated one from the Alexandria database"}, "values": {"magnetic_order": "antiferromagnetic", "kind_of_order_is_decided_in_this_method": true, "net_moment_μB_per_formula_unit": 0.0, "site_moments_μB": {"Fe": [3.28, -3.28], "O": [0.07, -0.07]}, "list_of_orders": [{"order": "spins opposed in none of the Fe–Fe pairs at 3.06 Å, all at 3.62 Å and all at 4.02 Å", "energy_meV_per_magnetic_atom": -125}, {"order": "the ground state's order (spins opposed in none of the Fe–Fe pairs at 3.06 Å, all at 3.62 Å and none at 4.02 Å)", "energy_meV_per_magnetic_atom": -118}, {"order": "spins opposed in all of the Fe–Fe pairs at 3.06 Å, none at 3.62 Å and none at 4.02 Å", "energy_meV_per_magnetic_atom": -95}, {"order": "spins opposed in all of the Fe–Fe pairs at 3.06 Å, none at 3.62 Å and all at 4.02 Å", "energy_meV_per_magnetic_atom": -80}, {"order": "parallel spins", "energy_meV_per_magnetic_atom": 0}]}, "ground_state": {"method": "r²SCAN", "program": "dft", "energy_above_hull_meV_per_atom": 460}, "notes_on_the_results": {"notes": ["By their coarse meshes of k-points, the list's energies can be several meV off.", "Spins are parallel out to 3.06 Å, and opposed in all of the Fe–Fe pairs at 3.65 Å and in all at 3.78 Å. The spins form alternating (010) layers, 2.7 Å apart.", "This is the lowest state found from 15 collinear starts. The list's distances and energies, per Fe, are from rougher runs with fewer k-points, on the structure relaxed from parallel spins. With the two compared states relaxed and with the full k-points, this state lies 151 meV per Fe below parallel spins. The order that is lowest in the list ends 8.0 meV per Fe above this one. The list leaves out further states, from −74 up.", "Without a U, the gap in r²SCAN of a compound with moments on an open d shell can be several times too narrow."]}}